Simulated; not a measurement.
{"formula": "ZrSn2O6", "space_group": "P-31m", "property": "Seebeck coefficient against doping and temperature", "of": {"carriers": "holes"}, "method": {"name": "Boltzmann equation at a constant relaxation time, on HSE06's bands with spin–orbit coupling, as our own script fitted them to its levels and r²SCAN's", "program": "The DFT code and BoltzTraP2 26.3.1", "known_error": "In our only tests with gaps over 1 eV in r²SCAN, on three oxides and TiCoSb, whose gaps reach 2.2 eV, it fell short of all 14 measured coefficients, typically by a third."}, "notes": ["BoltzTraP2 interpolated the bands from 143 k-points that symmetry leaves distinct, and misses further points near the edges by about 2 meV.", "Each mass is that of one parabolic band with as many holes and the same conductivity or Seebeck coefficient.", "The values without an axis are for grains of all orientations side by side.", "While one sign of carrier conducts, the coefficient depends on how the relaxation time changes with energy, and not on its length. The second set of values has scattering in proportion to the density of states, which in doped crystals missed measurements by more, nearly always falling short, and sometimes had the wrong sign.", "Doping only moves the Fermi level in the static crystal's bands, which is crude at 10²¹ per cm³. Phonon drag and polarons are left out, and whether the crystal can be so doped or so heated isn't calculated.", "The remaining notes are on the crystal's structure and ground state.", "The gap in r²SCAN is typically 20 to 30% too narrow, by our tests."], "caution": "Some of these results are doubtful; see the notes after them.", "values": {"net_doping_per_cm3": [1e+18, 1e+19, 1e+20, 1e+21], "seebeck_coefficient_microvolt_per_K": {"300 K": [722, 524, 328, 156], "600 K": [819, 620, 423, 230], "900 K": [865, 666, 468, 272]}, "seebeck_coefficient_with_scattering_by_density_of_states_microvolt_per_K": {"300 K": [652, 454, 260, 89], "600 K": [749, 551, 354, 165], "900 K": [808, 609, 411, 218]}, "seebeck_coefficient_by_axis_microvolt_per_K": {"a": {"300 K": [787, 589, 391, 199], "600 K": [857, 659, 460, 262], "900 K": [898, 700, 502, 304]}, "c": {"300 K": [710, 512, 316, 144], "600 K": [807, 609, 411, 220], "900 K": [852, 654, 456, 260]}}, "conductivity_over_relaxation_time_1e18_per_ohm_m_s": {"300 K": [0.013, 0.13, 1.3, 12], "600 K": [0.01, 0.1, 0.99, 9.4], "900 K": [0.0077, 0.077, 0.77, 7.4]}, "conductivity_over_relaxation_time_by_axis_1e18_per_ohm_m_s": {"a": {"300 K": [0.003, 0.03, 0.31, 3.7], "600 K": [0.0035, 0.035, 0.35, 3.5], "900 K": [0.0032, 0.032, 0.32, 3.1]}, "c": {"300 K": [0.033, 0.33, 3.2, 28], "600 K": [0.023, 0.23, 2.3, 21], "900 K": [0.017, 0.17, 1.7, 16]}}, "fermi_level_below_the_valence_band_top_eV": {"300 K": [-0.15, -0.09, -0.03, 0.05], "600 K": [-0.37, -0.25, -0.13, 0.0], "900 K": [-0.61, -0.43, -0.25, -0.07]}, "conductivity_mass_in_electron_masses": {"300 K": [2.2, 2.2, 2.2, 2.4], "600 K": [2.8, 2.8, 2.8, 3.0], "900 K": [3.6, 3.6, 3.7, 3.8]}, "seebeck_mass_in_electron_masses": {"300 K": [5.9, 5.9, 5.9, 6.4], "600 K": [6.2, 6.2, 6.2, 6.2], "900 K": [5.9, 5.9, 5.9, 5.8]}, "highest_power_factor_over_relaxation_time_1e10_W_per_m_K2_s": {"300 K": 29, "600 K": 50, "900 K": 55}, "doping_at_that_power_factor_per_cm3": {"300 K": 1e+21, "600 K": 1e+21, "900 K": 1e+21}, "seebeck_coefficient_at_that_power_factor_microvolt_per_K": {"300 K": 156, "600 K": 230, "900 K": 272}, "gap_of_these_bands_eV": 5.02}, "structure": {"cell": {"a": 5.266, "c": 4.579}, "sites": [["Zr", "1a", 0, 0, 0], ["Sn", "2d", "1/3", "2/3", 0.5], ["O", "6k", 0.3358, 0, 0.2594]], "relaxed_in": "r²SCAN", "starting_structure": "a calculated one from the Alexandria database"}, "ground_state": {"method": "r²SCAN", "program": "dft", "energy_above_hull_meV_per_atom": 99, "magnetic_order": "none"}, "notes_on_the_results": {"notes": ["The bands are r²SCAN's, corrected by a fit to HSE06's own levels at 45 k-points. Near the edges the fit misses a point that is left out of it by about 6 meV, on average.", "The bands have a gap of 5.02 eV, against a gap of 3.95 eV in r²SCAN with spin–orbit coupling.", "Within 0.3 eV of their top, the valence bands have maxima at Γ (one valley), at A (one valley, shared by 2 bands, 0.07 eV lower) and at a point near k = (0.5, 0, 0.24) (6 valleys, 0.21 eV lower). Here k is in the reciprocal axes of the conventional cell. Valleys with a barrier of under 15 meV between them count as one.", "The highest power factor is sought among the dopings of 10¹⁷ to 10²¹ per cm³ that give the coefficient the carriers' own sign, and leave the Fermi level within 0.5 eV of the gap. At 300, 600 and 900 K it is still rising at one of those limits."]}, "run_times": {"this_property": ["r²SCAN+SOC single point with band energies, 2 runs (9 atoms, 96 k-points): 9 s (bands at 52 k-points) and 16 s (bands at 141 k-points) on 16 vCPUs (AMD EPYC).", "r²SCAN+SOC single point with band energies, 2 runs (9 atoms, 96 k-points): 10 s (bands at 15 k-points) and 11 s (bands at 13 k-points) on 4 vCPUs (AMD EPYC).", "Gaussian-process model of a hybrid's correction to the bands, 3 runs: 1 s each on 4 vCPUs (AMD EPYC), summing to 3 s.", "HSE06+SOC single point with band energies, 2 runs (9 atoms, 4×4×4 k-mesh, light settings): 83 s (bands at 18 k-points) and 84 s (bands at 14 k-points) on 16 vCPUs (AMD EPYC).", "BoltzTraP2, band interpolation and Boltzmann transport (9 atoms, 9 bands, 143 irreducible k-points): 7 s on 4 vCPUs (AMD EPYC).", "BoltzTraP2, band interpolation and search for valleys (9 atoms, 9 bands, 143 irreducible k-points): 3 s on 4 vCPUs (AMD EPYC).", "Together these used 53 vCPU-minutes."]}}